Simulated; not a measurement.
{"step": "HCO* → CH* + O*", "face": "RuAl(100)", "about": "Part of a network of reactions for the thermal atomic layer deposition of RuAl on itself. The slab was cut from the crystal at rev-vdW-DF2's lattice (a = 2.993 Å), and is 8.8 Å thick, with its lowest 57% of atoms held and Al outermost. In rev-vdW-DF2 it had the lowest surface energy of 8 endings of 5 low-index faces that aren't polar, each in its smallest cell, at chemical potentials midway between those of the film's equilibria with its two neighbouring solids. In rev-vdW-DF2's tests of this slab with Cl, CO and an adatom, a finer k-mesh than the energies' moved an energy of adsorption by up to 0.02 eV (0.9%), a wider cell (where the site was the same) by 0.02 eV (0.9%), and more held layers by 0.02 eV (1.2%), where the percentages are of those energies' mean size.", "method": "Plane-wave PAW DFT in our DFT code. rev-vdW-DF2 made the structures and vibrations, from starts that learned potentials proposed, and r²SCAN+rVV10, optB88-vdW and RPBE are single points on those structures. optB88-vdW is close kin to rev-vdW-DF2, so their agreement shows little, and RPBE has no dispersion, so it binds large fragments too weakly. A star marks what is adsorbed. Each fragment is alone in its cell on a clean face, where a film that grows is crowded and rough. Energies are electronic, with no zero-point energy unless they say so. The slab is Al48Ru36, with its lowest 48 atoms held, in a cell of 1.07 nm² by 25 Å, with a dipole correction. Its k-mesh is 2×2 shifted for structures and 3×3 for energies, which are extrapolated from a Gaussian smearing of 0.2 eV. Each energy had a search for lower electronic states. rev-vdW-DF2's also tested for a magnet, and the other methods have spin only where it found one. Wavenumbers are with the slab held still, so by the reduced mass the stretch of a bond to one of its atoms is too low, by up to about half where that atom is much the lighter. Reactants and products are each at their lowest found, and apart, from runs that aren't among those timed here. Atoms count as bonded within 1.22 times the sum of their covalent radii plus 0.1 Å, and hollows of different stacking aren't told apart.", "search": "The learned potential PET-MAD began 18 scans and 40 guesses with the bonds half made, and refined the lowest, which it also tried at 24 other places. Another learned potential climbed from 32 copies of the lowest tops. DFT tried 2 of the lowest paths, and a lower one may exist. Moves between sites and conformers are taken to be faster than the step. One calculator jumped between all these structures, which is the likely cause of any warning on its trajectory's energy.", "known_errors": ["Against 15 barriers of small molecules on Ru, Rh, Ir and NiAl, derived from measurements (three are those of functionals that match molecular beams, one of them RPBE), the mean absolute error was 0.41 eV (46% of the mean size) in rev-vdW-DF2, 0.50 (55%) in r²SCAN+rVV10, 0.35 (39%) in optB88-vdW and 0.16 (18%) in RPBE. On average rev-vdW-DF2 put the 7 from the gas 0.56 eV (77%) too low, the 5 splittings on the surface 0.29 eV (31%) too low and the 3 recombinations 0.28 eV (22%) too high. In rev-vdW-DF2, 29 differences between them of over 0.2 eV (0.87 on average) were 58% off, and 86% had the right sign. So rev-vdW-DF2 missed our pass mark (0.2 eV and 25%, with differences under 50% off and 85% right in sign). RPBE met it. Trends between faces are barely tested. No measured case had a halogen, a precursor or a large ligand, or was on Mo or a silicide.", "A random 162 steps were searched again on PET-MAD alone, about three times as hard and from another seed. In rev-vdW-DF2 its top was over 0.1 eV lower (about 14% of a typical barrier) in 24, and that much higher in 11. Only 10 of the lower ones were converged saddles that lead to the products, and those were at most 0.5 eV lower.", "As a test of the program alone, VASP made r²SCAN+rVV10 single points on the same structures for 1099 steps of smaller fragments without spin. Its barriers differed from our DFT code's by a mean 0.004 eV (0.6% of their mean size), and by at most 0.03."], "outcome": "The top is a saddle that was converged on DFT's forces, with a negative curvature along its mode. DFT relaxations from its two sides gave the structures before and after it. Those could stop at 0.05 eV/Å, so either may be a shelf and no true minimum.", "top_above_the_reactants_eV": {"rev-vdW-DF2": 0.47, "r²SCAN+rVV10": 0.49, "optB88-vdW": 0.4, "RPBE": 0.48, "range": "0.09 eV, 20% of their mean size (0.09 eV without RPBE)"}, "reaction_energy_eV": {"rev-vdW-DF2": -0.51, "r²SCAN+rVV10": -0.54, "optB88-vdW": -0.51, "RPBE": -0.57, "range": "0.06 eV, 11% of their mean size (0.03 eV without RPBE)", "signs": "agree"}, "rates": {"about": "By transition-state theory, at kT/h over the highest in free energy of the top and the two sides, with no tunnelling, diffusion or count of equivalent paths. Where two fragments meet, a constant is per site, and is to be multiplied by both coverages. The adsorbate's atoms vibrate harmonically on a rigid slab, with imaginary modes and those under 50 cm⁻¹ raised to that, which understates the entropy of what is loosely bound.", "°C": [200, 300, 400], "forward": {"rev-vdW-DF2_zero_point_change_to_the_top_eV": -0.05, "rev-vdW-DF2_prefactor_over_the_top_at_300_°C_per_s": "1.2e+13", "log10_rate_constant_per_s": {"rev-vdW-DF2": [8.6, 9.5, 10.0], "r²SCAN+rVV10": [8.3, 9.2, 9.8], "optB88-vdW": [9.3, 10.0, 10.5], "RPBE": [8.5, 9.3, 9.9], "range": [1.0, 0.8, 0.7], "range_without_RPBE": [1.0, 0.8, 0.7]}}, "backward": {"rev-vdW-DF2_zero_point_change_to_the_top_eV": 0.02, "rev-vdW-DF2_prefactor_over_the_top_at_300_°C_per_s": "2.7e+12", "log10_rate_constant_per_s": {"rev-vdW-DF2": [1.9, 3.7, 5.0], "r²SCAN+rVV10": [1.3, 3.2, 4.6], "optB88-vdW": [2.5, 4.2, 5.5], "RPBE": [1.1, 3.0, 4.4], "range": [1.4, 1.2, 1.1], "range_without_RPBE": [1.2, 1.0, 0.9]}}}, "in_rev-vdW-DF2": {"apart": {"HCO*": "C to 2 Al; O to 2 Al", "CH*": "C to 4 Al and 1 Ru", "O*": "O to 2 Al"}, "along_the_path": {"before": {"eV_against_the_top_on_the_structures_mesh": -0.42, "parting_C1–O3_Å": 1.54, "bonded": "C to 2 Al; O to 2 Al"}, "top": {"eV_against_the_top_on_the_structures_mesh": 0.0, "parting_C1–O3_Å": 2.23, "bonded": "C to 2 Al; O to 2 Al"}, "after": {"eV_against_the_top_on_the_structures_mesh": -0.94, "parting_C1–O3_Å": 3.69, "bonded": "C to 4 Al and 1 Ru; O to 2 Al"}}, "at_the_top": {"bonds_to_the_slab_Å": {"C1–Al(s)": [1.97, 1.97], "O3–Al(s)": [1.82, 1.82]}, "own_bonds_Å": {"C1–H2": 1.1}, "bader_charge_e": -2.71, "bader_charges_e": {"C1": -1.29, "H2": 0.05, "O3": -1.47}, "work_function_eV": {"clean": 3.36, "with_it": 3.83}, "largest_move_of_a_slab_atom_Å": 0.19, "wavenumbers_cm-1": "235i 137 433 478 486 520 677 677 3005", "structure_Å": "C1 0.00 0.00 1.40; H2 -0.07 0.04 2.50; O3 -1.85 1.24 1.23; Al(s) -0.47 -1.43 0.12; Al(s) 1.14 0.98 0.13; Al(s) -2.94 0.28 0.13; Al(s) -1.39 2.60 0.13"}}, "run_times": ["a search for a fragment's poses with the learned potential PET-MAD (87 atoms): 88 s on 16 vCPUs (AMD EPYC).", "a search for a step's saddles with the learned potential PET-MAD (87 atoms): 667 s on 16 vCPUs (AMD EPYC).", "rev-vdW-DF2 search for a saddle and its ends in our DFT code, with the learned potential PET-MAD choosing the steps, 2 runs (87 atoms): 436 to 667 s each on 16 vCPUs (AMD EPYC).", "rev-vdW-DF2 relaxation of a slab in our DFT code (84 atoms): 28 s on 16 vCPUs (AMD EPYC).", "rev-vdW-DF2 single point on a slab in our DFT code, with a search for lower electronic states, 3 runs (84 to 87 atoms): 19 to 285 s each on 16 vCPUs (AMD EPYC).", "r²SCAN+rVV10 single point on a slab in our DFT code, with a search for lower electronic states, 2 runs (84 to 87 atoms): 89 to 227 s each on 16 vCPUs (AMD EPYC).", "optB88-vdW single point on a slab in our DFT code, with a search for lower electronic states, 2 runs (84 to 87 atoms): 42 to 62 s each on 16 vCPUs (AMD EPYC).", "RPBE single point on a slab in our DFT code, with a search for lower electronic states, 2 runs (84 to 87 atoms): 21 to 55 s each on 16 vCPUs (AMD EPYC).", "searches for saddles and their ends with a learned potential, and not DFT (87 atoms): 15 s on one shared H100.", "rev-vdW-DF2 force constants of an adsorbate by finite differences in our DFT code (87 atoms): 220 s on 16 vCPUs (AMD EPYC)."]}